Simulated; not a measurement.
{"title": "an adsorbed RuBr taking Br from the terrace, and leaving as RuBr₂, on Ru(0001) with 1 Br on the cell's terrace", "sort": "a metal adatom's uptake of a ligand, and its desorption", "process": "chemical etching, by neutral molecules or atoms in a vacuum, with no ions, light or solvent", "equation": "*RuBr + *Br → RuBr₂(g)", "notation": "A star marks an atom or group that is bound to the metal, and (g) one molecule in the gas. The adatom is written with every ligand that touches it, whether or not that also touches the terrace.", "surface": "Ru(0001), with one Ru adatom as *RuBr, and 1 further Br on the terrace in each cell (1.0 per nm²). A learned potential relaxed 240 arrangements, and DFT 3 of the lowest that have just those ligands on the adatom, a further Br near it and a whole terrace. The lowest that kept those ligands and the terrace in DFT began the search for paths. But the energies count from a form that r²SCAN+rVV10 puts about 0.22 eV lower. It came from a later check, which compared the minima that DFT had already met with any new ones that a learned potential proposed and DFT relaxed, with the further Br at any distance. Another may be lower still.", "series": [{"series": "A metal's adatom takes a ligand from the terrace and desorbs (the element that it takes: Br; the atoms of that element that it already has: 1; its other ligands, which are O atoms: 0; the atoms of that element on the cell's terrace: 1)", "what_changes": "the metal and its face", "here": "Ru on Ru(0001)"}, {"series": "A metal's adatom takes a ligand from the terrace and desorbs (the metal and its face: Ru on Ru(0001); the atoms of that element that it already has: 1; its other ligands, which are O atoms: 0; the atoms of that element on the cell's terrace: 1)", "what_changes": "the element that it takes", "here": "Br"}, {"series": "A metal's adatom takes a ligand from the terrace and desorbs (the metal and its face: Ru on Ru(0001); the element that it takes: Br; its other ligands, which are O atoms: 0; the atoms of that element on the cell's terrace: 1)", "what_changes": "the atoms of that element that it already has", "here": 1}, {"series": "A metal's adatom takes a ligand from the terrace and desorbs (the metal and its face: Ru on Ru(0001); the element that it takes: Br; the atoms of that element that it already has: 1; its other ligands, which are O atoms: 0)", "what_changes": "the atoms of that element on the cell's terrace", "here": 1}], "method": {"slab": "The slab was cut from the bulk crystal, with 4 atomic layers. The lowest 2 are held at the bulk's places. For this record DFT relaxed all but the 32 held atoms of the slab's 67 (Ru₆₅Br₂), in a periodic cell of 10.79 by 10.79 Å at 120° (1.01 nm²) that is 22.5 Å high.", "dft": "Plane-wave PAW DFT, with a cutoff of 510 eV (around which the plane waves fade out), a 3×3 mesh of k-points shifted from Γ by 0.5 and 0.5 of a step, Gaussian smearing of 0.2 eV and a dipole correction. Each gas is one molecule in a box, at the same cutoff. Structures were converged on r²SCAN+rVV10's own forces, to 0.03 eV/Å unless a doubt says otherwise, by our optimiser, in which a learned potential only chooses the next point. Each energy is then a single point with a search for lower electronic states, magnetic ones included. The values in rev-vdW-DF2 and RPBE are such single points on r²SCAN+rVV10's structures, and not those methods' own minima or saddles. RPBE has no dispersion term, so can put a state that dispersion binds, as it does a large adsorbed molecule, far too high.", "search": "Paths were searched with the potential PET-MAD (PET-MAD-S 1.6, learned from r²SCAN without spin), with D3(BJ) added. From 2 choices of reacting atoms it relaxed 99 poses with the bonds half made, tried to climb from 8 of them to saddles, and drove the bonds from 10 other starts, and found 15 paths, repeats included. The choices were of these sorts: with Br pulled along the terrace; with Br pulled off the terrace. 7 of the lowest paths were then tried in DFT. The record gives the lowest, preferring those without side reactions. Each saddle has a negative curvature in DFT, and was followed down on both sides. A lower path, or another reaction altogether, may exist. Beside those counts, a second search from 25 new starts, with another learned potential, offered DFT one further path. The path leaves out a move of over 1 Å on the terrace. So a learned potential tried 264 hops, turns and uptakes, in search of a whole route, with any minima that the terrace's symmetry or an exchange of like atoms relates taken as one. DFT sized 2 routes, by a few steps of relaxation at new minima, and across the proposed modes of new saddles.", "zero_point_terms": "They are harmonic, from the vibrations of 9 atoms at and around the reacting bonds, with all the others held.", "warnings": "The optimiser's points go through the program's interface for dynamics, which can warn of a trajectory's energy whenever the search jumps to an unrelated structure. A real change of electronic state at a given structure shows against its single point, and is then listed as a doubt."}, "known_errors": ["This sort of step hasn't been checked against measurements. In a related check of 14 measured bonds of H, O, Cl and I atoms to metals, r²SCAN+rVV10 overbound by a mean 12% (28% in the four with a halogen), where RPBE erred by 5%.", "In 25 such steps whose site and path were searched again, from other seeds and harder, the barrier moved by a mean 0.09 eV (16%). It fell by 0.1 to 0.2 eV in four, and rose by 0.1 to 0.5 eV in six. ", "Energies are electronic ones, extrapolated to no smearing, with no zero-point, thermal or entropy terms and no spin–orbit coupling. They hold for this slab and coverage, and the slab's size wasn't varied for this case.", "The adatom stands for one that a step edge, an ion or earlier etching has supplied, and the cost of making it isn't included. Real metals often etch through a thicker reacted layer, or as dimers and trimers, which weren't calculated."], "doubts": ["The leaving molecule has an open shell, for which semilocal DFT without spin–orbit coupling is less sure. That bears only on the energies to the gas."], "reacting_bonds": {"mechanism_searched": "The adatom binds one more Br, which may also stay bound to the terrace. The path ends at the adsorbed RuBr₂, if that has a minimum, and the desorption is then given only as an energy.", "bonds_to_form": ["Ru65–Br67"], "bonds_free_to_break_or_stay": ["Ru63–Br67", "Ru62–Br67"]}, "outcome": "One saddle was found on the path. The step's largest rise is from the surface before the step to the products apart. The barrier counts from before a move of 3.6 Å to the path's start, whose own saddle wasn't located. At the path's end the new ligand is on 1 terrace atom.", "values": [{"quantity": "barrier", "definition": "The energy of the saddle less that of the surface before the step. The path itself starts 0.31 eV above the latter, and no saddle between those two was converged.", "eV": {"r²SCAN+rVV10": 0.42, "rev-vdW-DF2": 0.46, "RPBE": 0.68}, "agreement": "The slab's 2 methods with dispersion span 0.04 eV, or 10% of r²SCAN+rVV10's value.", "zero_point_term_to_add_eV": {"r²SCAN+rVV10": -0.01}}, {"quantity": "reverse barrier", "definition": "The energy of the saddle less that of the path's end.", "eV": {"r²SCAN+rVV10": 0.23, "rev-vdW-DF2": 0.22, "RPBE": 0.29}, "agreement": "The slab's 2 methods with dispersion span 0.01 eV, or 4% of r²SCAN+rVV10's value.", "zero_point_term_to_add_eV": {"r²SCAN+rVV10": -0.01}}, {"quantity": "largest rise", "definition": "Each method's own largest rise from one state to a later one, between the reactants and the products, among the states that it calculated. In r²SCAN+rVV10 it's from the surface before the step to the products apart.", "eV": {"r²SCAN+rVV10": 5.53, "rev-vdW-DF2": 5.77, "RPBE": 4.18}, "agreement": "The slab's 2 methods with dispersion span 0.24 eV, or 4% of r²SCAN+rVV10's value.", "zero_point_term_to_add_eV": {"r²SCAN+rVV10": -0.04}}, {"quantity": "reaction energy", "definition": "The energy of the products apart less that of the surface before the step. It's negative where the step releases energy. The surface after was relaxed from this path's end, and may not be in its lowest form.", "eV": {"r²SCAN+rVV10": 5.53, "rev-vdW-DF2": 5.77, "RPBE": 4.18}, "agreement": "The slab's 2 methods with dispersion agree on the sign, and span 0.24 eV, or 4% of r²SCAN+rVV10's value. RPBE, without dispersion, has the same sign as r²SCAN+rVV10.", "zero_point_term_to_add_eV": {"r²SCAN+rVV10": -0.04}}, {"quantity": "reaction energy before anything leaves", "definition": "The energy of the path's end less that of the surface before the step. The path's end may not be the adsorbed product's lowest form.", "eV": {"r²SCAN+rVV10": 0.19, "rev-vdW-DF2": 0.23, "RPBE": 0.39}, "agreement": "The slab's 2 methods with dispersion agree on the sign, and span 0.04 eV, or 21% of r²SCAN+rVV10's value. RPBE, without dispersion, has the same sign as r²SCAN+rVV10.", "zero_point_term_to_add_eV": {"r²SCAN+rVV10": 0.0}}, {"quantity": "desorption energy of what leaves", "definition": "The energy of the products apart less that of the path's end. It includes the surface's relaxation afterwards, and no barrier to it was searched for. The path's end may not be the adsorbed product's lowest form.", "eV": {"r²SCAN+rVV10": 5.34, "rev-vdW-DF2": 5.54, "RPBE": 3.78}, "agreement": "The slab's 2 methods with dispersion agree on the sign, and span 0.20 eV, or 4% of r²SCAN+rVV10's value. RPBE, without dispersion, has the same sign as r²SCAN+rVV10.", "zero_point_term_to_add_eV": {"r²SCAN+rVV10": -0.04}}], "rate_constants": {"about": "log₁₀ of rates in s⁻¹ over one saddle at one site, by harmonic transition-state theory. Each takes its method's energies, and r²SCAN+rVV10's quantum vibrations of the atoms that the zero-point terms cover, with those under 50 cm⁻¹ raised to that. The spread is that of the methods with dispersion. It isn't the whole error, since tunnelling, other paths, anharmonic motion and the other atoms' entropy are left out. None is given where a barrier is too low for the theory, or from a molecule that the method binds by under 3kT. They haven't been checked against measurements, and aren't rates of growth or etching.", "tables": [{"of": "From the surface before the step over the saddle. The products lie above this saddle, so the whole step can be far slower.", "rates": [{"celsius": 25, "log10_per_second": {"r²SCAN+rVV10": 5.5, "rev-vdW-DF2": 4.9, "RPBE": 1.0}, "spread_in_decades": 0.6}, {"celsius": 250, "log10_per_second": {"r²SCAN+rVV10": 8.5, "rev-vdW-DF2": 8.2, "RPBE": 6.0}, "spread_in_decades": 0.3}, {"celsius": 600, "log10_per_second": {"r²SCAN+rVV10": 10.1, "rev-vdW-DF2": 9.9, "RPBE": 8.6}, "spread_in_decades": 0.2}]}, {"of": "Backwards from the path's end over the saddle.", "rates": [{"celsius": 25, "log10_per_second": {"r²SCAN+rVV10": 8.5, "rev-vdW-DF2": 8.7, "RPBE": 7.6}, "spread_in_decades": 0.2}, {"celsius": 250, "log10_per_second": {"r²SCAN+rVV10": 10.2, "rev-vdW-DF2": 10.3, "RPBE": 9.7}, "spread_in_decades": 0.1}, {"celsius": 600, "log10_per_second": {"r²SCAN+rVV10": 11.1, "rev-vdW-DF2": 11.2, "RPBE": 10.8}, "spread_in_decades": 0.1}]}]}, "notes": ["A separate search found no form of the adsorbed product that lies more than 0.05 eV below the path's end in r²SCAN+rVV10."], "states": {"about": "All of these are r²SCAN+rVV10's, unless a key names another method. An atom's number is its place in the cell, and a bonded neighbour is any atom within about 1.3 times the sum of the covalent radii, which at a saddle can be a mere contact. Energies count from the surface before the step, with any arriving gas far away. An imaginary wavenumber is from DFT's curvature along a direction that the optimiser's model gave, so its size is a lower limit. Atoms' moments are Hirshfeld's. Where a molecule has no bound empty level, its LUMO is a state of its box. A d band's centre is taken from 10 eV below the Fermi level to 5 eV above. The dipole is the whole cell's, and is positive where its positive end is on top.", "in_order": [{"state": "the surface before the step", "is": "a minimum", "energy_eV": 0.0, "lengths_Å": {"Ru65–Br67": 5.62, "Ru63–Br67": 2.59, "Ru62–Br67": 2.6}, "bonded_neighbours_Å": {"Ru62": "9 Ru at 2.58 to 2.74, Br67 2.60", "Ru63": "Br67 2.59, 9 Ru at 2.59 to 2.74", "Ru65": "Br66 2.35, Ru60 2.37, Ru59 2.37, Ru55 2.38", "Br67": "Ru51 2.58, Ru63 2.59, Ru62 2.60"}, "bader_charges_e": {"Ru62": 0.05, "Ru63": 0.05, "Ru65": 0.18, "Br67": -0.35}, "work_function_eV": 5.42, "d_band_centres_from_the_fermi_level_eV": {"Ru62": -1.77, "Ru63": -1.79, "Ru65": -1.66}, "dipole_e_Å": -0.15}, {"state": "the path's start", "is": "a minimum", "energy_eV": 0.31, "lengths_Å": {"Ru65–Br67": 3.87, "Ru63–Br67": 2.62, "Ru62–Br67": 2.6}, "other_bonds_since_the_reactants": "Ru54–Ru65, Ru54–Br66 and Ru58–Ru65 formed, and Ru55–Ru65 and Ru60–Ru65 parted"}, {"state": "the saddle", "is": "a saddle", "energy_eV": 0.42, "lengths_Å": {"Ru65–Br67": 3.09, "Ru63–Br67": 2.54, "Ru62–Br67": 2.61}, "angles_deg": {"Ru63–Br67–Ru65": 64, "Ru62–Br67–Ru65": 89}, "imaginary_wavenumber_per_cm": 66, "bonded_neighbours_Å": {"Ru62": "9 Ru at 2.59 to 2.73, Br67 2.61", "Ru63": "Br67 2.54, 10 Ru at 2.62 to 3.02", "Ru65": "Ru58 2.27, Ru59 2.35, Ru54 2.76, Ru63 3.02, Br66 2.46", "Br67": "Ru63 2.54, Ru62 2.61"}, "bader_charges_e": {"Ru62": 0.04, "Ru63": 0.03, "Ru65": 0.2, "Br67": -0.4}, "work_function_eV": 4.8, "dipole_e_Å": 0.2, "other_bonds_since_the_reactants": "Ru54–Ru65, Ru54–Br66 and Ru58–Ru65 formed, and Ru55–Ru65 and Ru60–Ru65 parted"}, {"state": "the path's end", "is": "a minimum", "energy_eV": 0.19, "lengths_Å": {"Ru65–Br67": 2.45, "Ru63–Br67": 2.57, "Ru62–Br67": 3.8}, "bonded_neighbours_Å": {"Ru62": "9 Ru at 2.56 to 2.74", "Ru63": "Br67 2.57, 10 Ru at 2.61 to 3.02", "Ru65": "Ru59 2.33, Ru58 2.34, Ru54 2.89, Ru63 3.02, Br66 2.44, Br67 2.45", "Br67": "Ru65 2.45, Ru63 2.57"}, "bader_charges_e": {"Ru62": -0.03, "Ru63": 0.05, "Ru65": 0.29, "Br67": -0.39}, "work_function_eV": 4.95, "dipole_e_Å": 0.12, "other_bonds_since_the_reactants": "Ru54–Ru65, Ru54–Br66, Ru58–Ru65 and Ru63–Ru65 formed, and Ru51–Br67, Ru55–Ru65 and Ru60–Ru65 parted"}, {"state": "the surface after the step", "is": "a minimum", "bonded_neighbours_Å": {"Ru62": "9 Ru at 2.57 to 2.70", "Ru63": "9 Ru at 2.57 to 2.70"}, "bader_charges_e": {"Ru62": -0.06, "Ru63": -0.06}, "work_function_eV": 5.15, "dipole_e_Å": 0.02}, {"state": "the leaving gas", "is": "a molecule of RuBr₂", "lengths_Å": {"Ru65–Br67": 2.37}, "bonded_neighbours_Å": {"Ru65": "Br67 2.37, Br66 2.37", "Br67": "Ru65 2.37"}, "bader_charges_e": {"Ru65": 0.88, "Br67": -0.44}, "moments_muB": {"molecule": 4.0, "Ru65": 3.36, "Br66": 0.32, "Br67": 0.32}, "homo_lumo_gap_eV": {"r²SCAN+rVV10": 1.35}}]}, "structures": {"about": "Positions in Å of the reacting groups and the atoms that hold them, with the vacuum along +z. The minima and saddles are r²SCAN+rVV10's. The slab is periodic in its plane, so two bonded atoms may be printed a cell apart.", "the path's start": "Ru51 9.44 5.46 12.31; Ru54 2.61 3.07 12.40; Ru58 5.51 3.00 12.36; Ru59 4.02 5.64 12.35; Ru62 8.09 3.10 12.32; Ru63 6.73 5.46 12.36; Ru65 4.35 4.08 14.04; Br66 2.32 2.99 14.97; Br67 8.16 4.66 14.40", "the saddle": "Ru51 9.46 5.46 12.31; Ru54 2.65 3.10 12.41; Ru58 5.51 2.98 12.33; Ru59 4.01 5.64 12.35; Ru62 8.09 3.11 12.33; Ru63 6.73 5.47 12.36; Ru65 4.61 4.15 14.06; Br66 2.64 2.99 14.98; Br67 7.64 4.48 14.51", "the path's end": "Ru51 9.46 5.45 12.30; Ru54 2.65 3.09 12.38; Ru58 5.52 3.00 12.35; Ru59 4.00 5.62 12.35; Ru62 8.11 3.08 12.31; Ru63 6.77 5.47 12.38; Ru65 4.64 4.24 14.13; Br66 2.64 3.10 14.93; Br67 6.64 5.40 14.94"}, "run_times": ["search for an adatom's site with the learned potential PET-MAD and D3(BJ), 2 runs (67 atoms): 311 to 684 s each on 16 vCPUs (AMD EPYC).", "r²SCAN+rVV10 relaxation, with the learned potential PET-MAD choosing the steps, 9 runs (64 to 67 atoms): 90 to 532 s each on 16 vCPUs (AMD EPYC, AMD EPYC 9755, Intel Xeon).", "r²SCAN+rVV10 single point, with a search for lower electronic states, 12 runs (64 to 67 atoms): 379 to 1,514 s each on 16 vCPUs (AMD EPYC, AMD EPYC 9755, Intel Xeon, Intel Xeon 6975P-C).", "r²SCAN+rVV10 relaxations of a molecule in the DFT code, from several shapes and spins (3 atoms): 2,733 s on 8 vCPUs (Intel Xeon).", "search for the step's paths with the learned potential PET-MAD and D3(BJ) (67 atoms): 1,314 s on 16 vCPUs (AMD EPYC).", "starts for a second search with the learned potential PET-MAD and D3(BJ) (67 atoms): 443 s on 8 vCPUs (AMD EPYC).", "searches for saddles and their ends with a learned potential, and not DFT, 6 runs (67 atoms): 14 to 78 s each on one shared H100.", "single points on a second search's paths with the learned potential PET-MAD and D3(BJ) (67 atoms): 46 s on 4 vCPUs (AMD EPYC).", "r²SCAN+rVV10 search for saddles and their ends in the DFT code, with the learned potential PET-MAD choosing the steps (67 atoms): 6,607 s on 16 vCPUs (AMD EPYC).", "r²SCAN+rVV10 relaxation of a molecule in the DFT code, with the learned potential PET-MAD choosing the steps, 2 runs (3 atoms): 45 to 94 s each on 8 vCPUs (AMD EPYC).", "r²SCAN+rVV10 single point of a molecule in the DFT code, with a search for lower electronic states, 2 runs (3 atoms): 26 to 31 s each on 8 vCPUs (AMD EPYC).", "rev-vdW-DF2 single point of a molecule in the DFT code, with a search for lower electronic states (3 atoms): 92 s on 8 vCPUs (Intel Xeon).", "RPBE single point of a molecule in the DFT code, with a search for lower electronic states (3 atoms): 37 s on 8 vCPUs (Intel Xeon).", "rev-vdW-DF2 single point, with a search for lower electronic states, 2 runs (67 atoms): 458 to 466 s each on 16 vCPUs (AMD EPYC 9755).", "RPBE single point, with a search for lower electronic states, 2 runs (67 atoms): 396 to 439 s each on 16 vCPUs (AMD EPYC 9755).", "rev-vdW-DF2 single points on 3 structures in the DFT code, with a search for lower electronic states (67 atoms): 2,206 s on 16 vCPUs (Intel Xeon).", "RPBE single points on 3 structures in the DFT code, with a search for lower electronic states (67 atoms): 666 s on 16 vCPUs (AMD EPYC).", "r²SCAN+rVV10 force constants by finite differences in the DFT code, 4 runs (64 to 67 atoms): 659 to 4,189 s each on 16 vCPUs (AMD EPYC, AMD EPYC 9755, Intel Xeon).", "r²SCAN+rVV10 force constants by finite differences in the DFT code (3 atoms): 281 s on 8 vCPUs (Intel Xeon).", "relaxations with a learned potential, and not DFT (67 atoms): 1 s on one shared H100.", "r²SCAN+rVV10 rough relaxation of a proposed saddle across its mode in the DFT code, with the learned potential PET-MAD choosing the steps, 7 runs (67 atoms): 929 to 1,326 s each on 16 vCPUs (AMD EPYC 9755).", "r²SCAN+rVV10 rough relaxation of a proposed minimum in the DFT code, with the learned potential PET-MAD choosing the steps, 4 runs (67 atoms): 862 to 1,253 s each on 16 vCPUs (AMD EPYC 9755)."]}